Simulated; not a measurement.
{"formula": "YPd2CuAl4", "space_group": "R-3m", "property": "optical response and colour of a metal", "method": {"name": "r²SCAN", "program": "dft", "known_error": "In our tests on 21 metals, its reflectance near 633 nm missed the measured one by 4 percentage points in the median, but by 19 to 28 in copper, TiN and AuAl₂, and in an earlier test by 38 in VN."}, "notes": ["The spectrum is that of independent particles, without local fields or spin–orbit coupling. The free electrons' damping isn't calculated, but taken as 0.1 eV. The transitions between bands are smeared by 0.1 eV, and their lifetimes, which would smooth peaks and dips, are left out.", "A reflectance is a flat surface's at normal incidence, and the colour is that of its mirror reflection in daylight. They and ε are means over polarisations. The film is free-standing and has that mean ε, and the sunlight is AM1.5G. The sphere is far smaller than the wavelength, and a value for a range is a mean over photon energy. The dip is the lowest clear local minimum from 390 to 750 nm, and its place is only rough.", "The lowest plasmon is taken as the first energy at which ε₁ rises through zero with an ε₂ under 2, or under 5 if that zero is sharp. The strongest peak of energy loss can lie far higher. Over 8 eV ε₁ often grazes zero, so the plasmon can be many eV wide, and another zero could have counted. Its energy hasn't been tested against measurement."], "values": {"unscreened_plasma_energy_of_free_electrons_eV": 5.26, "least_unscreened_plasma_energy_over_polarisations_eV": 3.32, "polarisation_of_plasmon_and_onset": "across c", "lowest_plasmon_eV": 15.56, "interband_onset_eV": null, "reflectance_percent": {"450 nm": 44, "550 nm": 50, "633 nm": 53, "650 nm": 55}, "permittivity_at_633_nm": {"ε1": -4.4, "ε2": 13}, "dip_in_reflectance": {"wavelength_nm": 400, "reflectance_percent": 40}, "interband_ε2": {"0.5 eV": 36, "0.75 eV": 38, "1 eV": 30, "1.25 eV": 26, "1.5 eV": 21, "2 eV": 12, "3 eV": 9.8, "5 eV": 7.0}, "plasmonic_quality_−ε1/ε2_at_633_nm": 0.35, "colour_CIELAB": {"L*": 76, "a*": 0, "b*": 6, "C*": 6}, "sunlight_absorbed_by_an_opaque_piece_percent": 39, "daylight_through_a_10_nm_film_percent": 34, "width_of_hyperbolic_range_eV": 0.0, "absorption_of_a_small_sphere_in_water_um2_per_um3": {"400 to 700 nm": 21, "700 to 1350 nm": 5.7}, "mean_interband_ε2_from_800_to_2500_nm": 30}, "structure": {"cell": {"a": 4.227, "c": 25.934}, "sites": [["Y", "3a", 0, 0, 0], ["Pd", "6c", 0, 0, 0.2375], ["Cu", "3b", 0, 0, 0.5], ["Al", "6c", 0, 0, 0.1329], ["Al", "6c", 0, 0, 0.4047]], "relaxed_in": "r²SCAN", "starting_structure": "a calculated one from the Alexandria database"}, "ground_state": {"method": "r²SCAN", "program": "dft", "energy_above_hull_meV_per_atom": 115, "magnetic_order": "none"}, "notes_on_the_results": {"notes": ["The free electrons' plasma energy is 5.26 eV (6.0 across c and 3.3 along c). The plasmon is given for light polarised across c, where the crystal conducts best. That polarisation's ε₁ first rises through zero at 2.15 eV, but with an ε₂ of 13 that is too damped to count as a plasmon. The lowest zero that is sharp, or has little loss, is the plasmon at 15.56 eV.", "Up to 8 eV, the mean ε₂ of the transitions between bands has a local peak of 15 at 3.7 eV. For light polarised across c, the ε₂ of the transitions between bands is already over 1 at 0.3 eV, the lowest energy that is looked at, so no onset is given. A clear window, in which it stays under 1 just above the plasmon, is looked for only where the plasmon lies under 5 eV.", "At 633 nm, by axis, ε is −2.2 + 11i across c and −8.8 + 16i along c. Depending on the polarisation, it reflects 48% across c and 63% along c, a contrast of 15 points.", "Between 0.5 and 5 eV, a small sphere of it in water absorbs with its most prominent peak at 2.96 eV, where its cross-section for each volume is 28 μm² per μm³ and ε is −0.81 + 8.1i for the polarisation that absorbs most. By 5 eV that cross-section has risen further, to 76. The sphere's plasmon needs ε₁ near −3.5 and a small ε₂.", "From 0.52 eV to 1.22 eV, ε₁ is negative for one polarisation and positive for another, and that is the widest of several such stretches. But to count as hyperbolic it has to be larger in size than ε₂ in both, and no such range is 0.05 eV wide. Within that stretch it comes nearest at 0.92 eV, where ε is −40 + 32i across c and 17 + 41i along c."]}, "run_times": {"this_property": ["r²SCAN single point with independent-particle optics (8 atoms, 400 k-points, 97 bands, k·p interpolation between the k-points): 50 s on 4 vCPUs (AMD EPYC)."]}}